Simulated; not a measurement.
{"formula": "K2Na2IrO4", "space_group": "P2_1/c", "property": "surface energy and band edges", "of": {"face": "(0 1 0)", "termination": "2 O, with 2 Na at 0.84 Å beneath it as cut"}, "method": {"name": "r²SCAN on a slab, with HSE06 for the band edges that are marked so", "program": "dft", "known_error": "Magnets with a gap are untested, and on ten faces of other crystals ionisation energies were on average 0.8 eV too low in r²SCAN and 0.4 eV off in HSE06, and up to 1.7 and 1.1 too low."}, "notes": ["The slab was started in the crystal's magnetic order, and no other was tried at the face.", "The band edges are the crystal's own, and leave out the face's states in the gap.", "The moments are sizes, for each element's outermost atoms, however deep those lie. Each is within a sphere whose radius is about 0.4 of its atom's shortest bond, so a change in that bond at the face changes the value by that alone.", "The cut breaks 11.7 K–O (2.74 to 2.89 Å) and 11.7 Na–O (2.32 to 2.39 Å) bonds per nm², for the two new faces together.", "The slab's atoms weren't shaken in DFT, so any distortion that orders the orbitals at the face may have been missed. In our tests with a U on six faces whose ions have a choice of orbitals, shaking lowered two surface energies, by 12 and 23%.", "The slab is bare and stoichiometric. A learned potential (PET-OMat) chose its cut and starting positions, from which r²SCAN relaxed it, with its middle held. A reconstruction may have been missed.", "The remaining notes are on the crystal's structure and ground state.", "With spin–orbit coupling a gap in r²SCAN is usually too narrow, so it needn't be nearer the real one than the gap without.", "The magnetic orders were compared without spin–orbit coupling, which is strong on Ir, and can change which is lowest.", "r²SCAN can choose the wrong magnetic order, or give one to a crystal that really has none."], "caution": "The crystal's structure or ground state is in some doubt; see the notes after the results.", "structure": {"cell": {"a": 5.986, "b": 11.111, "c": 9.306, "beta": 112.91}, "sites": [["K", "4e", 0.1548, 0.133, 0.2789], ["K", "4e", 0.1657, 0.6377, 0.0027], ["Na", "4e", 0.0668, 0.1081, 0.9069], ["Na", "4e", 0.4313, 0.6128, 0.405], ["Ir", "4e", 0.4862, 0.13, 0.7297], ["O", "4e", 0.2168, 0.0346, 0.7243], ["O", "4e", 0.2415, 0.7248, 0.7603], ["O", "4e", 0.2789, 0.2314, 0.5671], ["O", "4e", 0.2983, 0.5348, 0.5994]], "relaxed_in": "r²SCAN", "starting_structure": "a calculated one from the Materials Project", "slab": {"atoms": 144, "thickness_A": 22.2, "surface_cell": {"a": 9.31, "b": 11.97, "gamma": 112.8}}}, "values": {"surface_energy_J_per_m2": 0.68, "ionisation_energy_eV": 3.67, "electron_affinity_eV": 2.46, "ionisation_energy_hse06_eV": 4.56, "electron_affinity_hse06_eV": 2.01, "gap_at_face_eV": 0.46, "filled_surface_states_above_valence_top_eV": 0.63, "empty_surface_states_below_conduction_bottom_eV": 0.12, "tensile_surface_stress_averaged_over_directions_N_per_m": -0.9, "outer_atoms_move_out_from_slab_middle_A": {"O": {"least": -0.68, "greatest": -0.04}}, "moment_within_spheres_of_topmost_atoms_μB": {"Ir": 1.12}, "their_moment_within_spheres_in_the_crystal_μB": {"Ir": 1.18}}, "ground_state": {"method": "r²SCAN", "program": "dft", "energy_above_hull_meV_per_atom": 0, "magnetic_order": "antiferromagnetic"}, "notes_on_the_results": {"notes": ["The values leave out spin–orbit coupling, which takes the crystal's gap from 1.21 to 1.07 eV, and can move both band edges.", "The remaining notes are on the crystal's structure and ground state.", "The ground state's band edges weren't searched for again with spin–orbit coupling, so its gap with that may be too wide.", "Without a U, the gap in r²SCAN of a compound with moments on an open d shell can be several times too narrow."]}, "run_times": {"this_property": ["The learned potential PET-OMat, first guess at the structure, which DFT may not use (72 atoms): 12 s on 4 vCPUs (AMD EPYC).", "The learned potential PET-OMat, screening and relaxations of candidate slabs, 5 runs: from 15 s (at most 96 atoms) to 9.6 min (at most 200 atoms, 6 faces) on 16 vCPUs, summing to 21 min.", "r²SCAN relaxation in a fixed cell, 8 runs (spin-polarised, cell with vacuum): from 97 s (72 atoms, 4 k-points, 9 steps) to 6.7 min (216 atoms, 4 k-points, 4 steps) on 16 vCPUs (AMD EPYC), summing to 34 min.", "r²SCAN single point, 15 runs (spin-polarised): from 25 s (72 atoms, 12 k-points) to 5.0 min (216 atoms, 4 k-points, cell with vacuum) on 16 vCPUs (AMD EPYC), summing to 35 min.", "r²SCAN single point with band energies, 5 runs (spin-polarised): from 17 s (72 atoms, 6 k-points, bands at 1 k-point) to 14 min (216 atoms, 4 k-points, bands at 12 k-points, cell with vacuum) on 16 vCPUs (AMD EPYC), summing to 42 min.", "HSE06 single point with band energies (72 atoms, 4 k-points, bands at 3 k-points, spin-polarised): 68 s on 32 vCPUs (AMD EPYC).", "HSE06 single point, 2 runs (144 atoms, 4 k-points, spin-polarised, cell with vacuum): 14 to 16 min each on 32 vCPUs (Intel Xeon).", "HSE06 single point, 2 runs (4 k-points, spin-polarised, cell with vacuum): 5.0 min (72 atoms) and 23 min (144 atoms) on 16 vCPUs (AMD EPYC).", "Together these used 60 vCPU-hours.", "These runs were for 4 cuts of its faces together."]}}